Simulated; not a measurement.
{"series": "Fluorite oxides with 4 Ce on cation sites, in a cell of 32 formula units, as a (001) film at +2% strain", "what_changes": "the host", "about": "These values are gathered from the members' own records, and the series may have further members that aren't given here. A pair of members is compared in the methods that have both. The methods disagree on it if two put it in opposite orders, each by more than any stated margin, and it's otherwise too close to tell if one is within that margin. Signs are counted likewise. A percentage is null where the mean size is within the margin. Agreement between methods doesn't show that they're right.", "quantities": [{"quantity": "the monoclinic (P2₁/c) phase's energy over that of the polar phase in the film's named orientation, in meV per formula unit", "methods_and_checks": ["DFT, from structures that the learned potential PET-MAD proposed. Each semilocal functional has its own relaxations, and any other method is a single point on those of r²SCAN+rVV10. A film is a bulk cell, strained from its own composition's stress-free polar phase. This phase takes its lowest orientation on that plane in r²SCAN+rVV10, while the polar one that it's set against isn't turned. The other methods mostly keep that orientation, which needn't be their lowest. The nearest checks against measurements follow, for r²SCAN+rVV10. The tetragonal phase's energy over the monoclinic's at 0 K, against the heats of that change in hot HfO2 and ZrO2: 28% too high on 2 values (mark 30%); the change is 98% off. This missed our marks. Whether the dopants with which one lab found a high remanent polarisation (Y, La, Sr, Ba, Nd, Sm and Er) favour polar over monoclinic HfO2, at 6.25%, more than those with a low one (Al, Ga, In, Mg, Co and Ni): 42 of 42 pairs go the right way. This met our marks. The order within either group wasn't tested. Which way HfO2's phases move with more Y, Sr, Ba, Mg or Ce, against experiment: 5 of 6 go the right way. This met our marks. The wrong one is Mg's."], "members": [{"member": "Hf0.5Zr0.5O2", "r²SCAN+rVV10": -43.9, "r²SCAN": -60.8, "PBEsol": -61.7, "LDA": -48.6, "HSE06": -75.2}, {"member": "HfO2", "r²SCAN+rVV10": -47.4, "r²SCAN": -65.1, "PBEsol": -64.7, "LDA": -52.2, "HSE06": -72.8}, {"member": "ZrO2", "r²SCAN+rVV10": -40.9, "r²SCAN": -57.1, "PBEsol": -59.5, "LDA": -45.8, "HSE06": -77.7}], "agreement": {"margin": 2.0, "all methods": {"on_each_member's_sign": {"agree": 3, "disagree": 0}, "on_each_pair's_order": {"agree": 0, "disagree": 3}}, "r²SCAN against r²SCAN+rVV10": {"on_each_member's_sign": {"agree": 3, "disagree": 0}, "on_each_pair's_order": {"agree": 3, "disagree": 0}, "mean_difference": -16.9, "mean_absolute_difference_as_percent_of_the_mean_size": 38.4, "mean_absolute_difference_in_changes_between_members_as_percent_of_their_mean_size": 23.1}, "PBEsol against r²SCAN+rVV10": {"on_each_member's_sign": {"agree": 3, "disagree": 0}, "on_each_pair's_order": {"agree": 3, "disagree": 0}, "mean_difference": -17.9, "mean_absolute_difference_as_percent_of_the_mean_size": 40.6, "mean_absolute_difference_in_changes_between_members_as_percent_of_their_mean_size": 20.0}, "LDA against r²SCAN+rVV10": {"on_each_member's_sign": {"agree": 3, "disagree": 0}, "on_each_pair's_order": {"agree": 3, "disagree": 0}, "mean_difference": -4.8, "mean_absolute_difference_as_percent_of_the_mean_size": 10.9, "mean_absolute_difference_in_changes_between_members_as_percent_of_their_mean_size": 3.1}, "HSE06 against r²SCAN+rVV10": {"on_each_member's_sign": {"agree": 3, "disagree": 0}, "on_each_pair's_order": {"agree": 0, "disagree": 3}, "mean_difference": -31.2, "mean_absolute_difference_as_percent_of_the_mean_size": 70.7, "mean_absolute_difference_in_changes_between_members_as_percent_of_their_mean_size": 175.4}}}, {"quantity": "the tetragonal (P4₂/nmc) phase's energy over that of the polar phase in the film's named orientation, in meV per formula unit", "methods_and_checks": ["DFT, from structures that the learned potential PET-MAD proposed. Each semilocal functional has its own relaxations, and any other method is a single point on those of r²SCAN+rVV10. A film is a bulk cell, strained from its own composition's stress-free polar phase. This phase takes its lowest orientation on that plane in r²SCAN+rVV10, while the polar one that it's set against isn't turned. The other methods mostly keep that orientation, which needn't be their lowest. The nearest checks against measurements follow, for r²SCAN+rVV10. The tetragonal phase's energy over the monoclinic's at 0 K, against the heats of that change in hot HfO2 and ZrO2: 28% too high on 2 values (mark 30%); the change is 98% off. This missed our marks. Whether the dopants with which one lab found a high remanent polarisation (Y, La, Sr, Ba, Nd, Sm and Er) favour polar over monoclinic HfO2, at 6.25%, more than those with a low one (Al, Ga, In, Mg, Co and Ni): 42 of 42 pairs go the right way. This met our marks. The order within either group wasn't tested. Which way HfO2's phases move with more Y, Sr, Ba, Mg or Ce, against experiment: 5 of 6 go the right way. This met our marks. The wrong one is Mg's."], "members": [{"member": "Hf0.5Zr0.5O2", "note": "No value, as the tetragonal phase relaxed to a structure nearer to the monoclinic phase."}, {"member": "HfO2", "note": "Its own record lists a doubt. The cell that is listed as tetragonal is so only on average. It has distorted with the cell's own period, and only 0% of the Hf and Zr that could have eight bonds keep them. An undistorted tetragonal phase would lie higher.", "r²SCAN+rVV10": 6.8, "r²SCAN": -9.6, "PBEsol": -11.9, "LDA": 2.6, "HSE06": -15.6}, {"member": "ZrO2", "note": "Its own record lists a doubt. The cell that is listed as tetragonal is so only on average. It has distorted with the cell's own period, and only 0% of the Hf and Zr that could have eight bonds keep them. An undistorted tetragonal phase would lie higher.", "r²SCAN+rVV10": -2.7, "r²SCAN": -16.5, "PBEsol": -21.0, "LDA": -6.8, "HSE06": -32.8}], "agreement": {"margin": 2.0, "all methods": {"on_each_member's_sign": {"agree": 1, "disagree": 1}, "on_each_pair's_order": {"agree": 1, "disagree": 0}}, "r²SCAN against r²SCAN+rVV10": {"on_each_member's_sign": {"agree": 1, "disagree": 1}, "on_each_pair's_order": {"agree": 1, "disagree": 0}, "mean_difference": -15.1, "mean_absolute_difference_as_percent_of_the_mean_size": 317.9, "mean_absolute_difference_in_changes_between_members_as_percent_of_their_mean_size": 27.4}, "PBEsol against r²SCAN+rVV10": {"on_each_member's_sign": {"agree": 1, "disagree": 1}, "on_each_pair's_order": {"agree": 1, "disagree": 0}, "mean_difference": -18.5, "mean_absolute_difference_as_percent_of_the_mean_size": 389.5, "mean_absolute_difference_in_changes_between_members_as_percent_of_their_mean_size": 4.2}, "LDA against r²SCAN+rVV10": {"on_each_member's_sign": {"agree": 2, "disagree": 0}, "on_each_pair's_order": {"agree": 1, "disagree": 0}, "mean_difference": -4.15, "mean_absolute_difference_as_percent_of_the_mean_size": 87.4, "mean_absolute_difference_in_changes_between_members_as_percent_of_their_mean_size": 1.1}, "HSE06 against r²SCAN+rVV10": {"on_each_member's_sign": {"agree": 1, "disagree": 1}, "on_each_pair's_order": {"agree": 1, "disagree": 0}, "mean_difference": -26.2, "mean_absolute_difference_as_percent_of_the_mean_size": 552.6, "mean_absolute_difference_in_changes_between_members_as_percent_of_their_mean_size": 81.1}}}, {"quantity": "the best-oriented polar phase's energy over that of the polar phase in the film's named orientation, in meV per formula unit", "methods_and_checks": ["DFT, from structures that the learned potential PET-MAD proposed. Each semilocal functional has its own relaxations, and any other method is a single point on those of r²SCAN+rVV10. A film is a bulk cell, strained from its own composition's stress-free polar phase. This phase takes its lowest orientation on that plane in r²SCAN+rVV10, while the polar one that it's set against isn't turned. The other methods mostly keep that orientation, which needn't be their lowest. The nearest checks against measurements follow, for r²SCAN+rVV10. The tetragonal phase's energy over the monoclinic's at 0 K, against the heats of that change in hot HfO2 and ZrO2: 28% too high on 2 values (mark 30%); the change is 98% off. This missed our marks. Whether the dopants with which one lab found a high remanent polarisation (Y, La, Sr, Ba, Nd, Sm and Er) favour polar over monoclinic HfO2, at 6.25%, more than those with a low one (Al, Ga, In, Mg, Co and Ni): 42 of 42 pairs go the right way. This met our marks. The order within either group wasn't tested. Which way HfO2's phases move with more Y, Sr, Ba, Mg or Ce, against experiment: 5 of 6 go the right way. This met our marks. The wrong one is Mg's."], "members": [{"member": "Hf0.5Zr0.5O2", "r²SCAN+rVV10": -12.7, "r²SCAN": -12.8, "PBEsol": -11.7, "LDA": -11.5, "HSE06": -12.3}, {"member": "HfO2", "r²SCAN+rVV10": -13.7, "r²SCAN": -14.0, "PBEsol": -12.6, "LDA": -12.4, "HSE06": -11.5}, {"member": "ZrO2", "r²SCAN+rVV10": -11.9, "r²SCAN": -12.0, "PBEsol": -11.1, "LDA": -10.8, "HSE06": -13.1}], "agreement": {"margin": 2.0, "all methods": {"on_each_member's_sign": {"agree": 3, "disagree": 0}, "on_each_pair's_order": {"agree": 0, "disagree": 0, "too_close_to_tell": 3}}, "r²SCAN against r²SCAN+rVV10": {"on_each_member's_sign": {"agree": 3, "disagree": 0}, "on_each_pair's_order": {"agree": 0, "disagree": 0, "too_close_to_tell": 3}, "mean_difference": -0.167, "mean_absolute_difference_as_percent_of_the_mean_size": 1.3, "mean_absolute_difference_in_changes_between_members_as_percent_of_their_mean_size": null}, "PBEsol against r²SCAN+rVV10": {"on_each_member's_sign": {"agree": 3, "disagree": 0}, "on_each_pair's_order": {"agree": 0, "disagree": 0, "too_close_to_tell": 3}, "mean_difference": 0.967, "mean_absolute_difference_as_percent_of_the_mean_size": 7.6, "mean_absolute_difference_in_changes_between_members_as_percent_of_their_mean_size": null}, "LDA against r²SCAN+rVV10": {"on_each_member's_sign": {"agree": 3, "disagree": 0}, "on_each_pair's_order": {"agree": 0, "disagree": 0, "too_close_to_tell": 3}, "mean_difference": 1.2, "mean_absolute_difference_as_percent_of_the_mean_size": 9.4, "mean_absolute_difference_in_changes_between_members_as_percent_of_their_mean_size": null}, "HSE06 against r²SCAN+rVV10": {"on_each_member's_sign": {"agree": 3, "disagree": 0}, "on_each_pair's_order": {"agree": 0, "disagree": 0, "too_close_to_tell": 3}, "mean_difference": 0.467, "mean_absolute_difference_as_percent_of_the_mean_size": 9.9, "mean_absolute_difference_in_changes_between_members_as_percent_of_their_mean_size": null}}}, {"quantity": "the polar phase's gap, in eV", "methods_and_checks": ["DFT, from structures that the learned potential PET-MAD proposed. Each semilocal functional has its own relaxations, and any other method is a single point on those of r²SCAN+rVV10. A film is a bulk cell, strained from its own composition's stress-free polar phase. The gap counts a defect's level. The nearest checks against measurements follow. The HSE06 gap, against a film of Hf0.5Zr0.5O2: 6% too high on 1 value (mark 10%). This met our marks."], "members": [{"member": "Hf0.5Zr0.5O2", "r²SCAN+rVV10": 2.2, "r²SCAN": 2.18, "PBEsol": 1.93, "LDA": 1.98, "HSE06": 3.74}, {"member": "HfO2", "r²SCAN+rVV10": 2.19, "r²SCAN": 2.16, "PBEsol": 1.92, "LDA": 1.97, "HSE06": 3.74}, {"member": "ZrO2", "r²SCAN+rVV10": 2.21, "r²SCAN": 2.19, "PBEsol": 1.94, "LDA": 1.99, "HSE06": 3.74}], "agreement": {"margin": 0.03, "all methods": {"on_each_member's_sign": {"agree": 3, "disagree": 0}, "on_each_pair's_order": {"agree": 0, "disagree": 0, "too_close_to_tell": 3}}, "r²SCAN against r²SCAN+rVV10": {"on_each_member's_sign": {"agree": 3, "disagree": 0}, "on_each_pair's_order": {"agree": 0, "disagree": 0, "too_close_to_tell": 3}, "mean_difference": -0.0233, "mean_absolute_difference_as_percent_of_the_mean_size": 1.1, "mean_absolute_difference_in_changes_between_members_as_percent_of_their_mean_size": null}, "PBEsol against r²SCAN+rVV10": {"on_each_member's_sign": {"agree": 3, "disagree": 0}, "on_each_pair's_order": {"agree": 0, "disagree": 0, "too_close_to_tell": 3}, "mean_difference": -0.27, "mean_absolute_difference_as_percent_of_the_mean_size": 12.3, "mean_absolute_difference_in_changes_between_members_as_percent_of_their_mean_size": null}, "LDA against r²SCAN+rVV10": {"on_each_member's_sign": {"agree": 3, "disagree": 0}, "on_each_pair's_order": {"agree": 0, "disagree": 0, "too_close_to_tell": 3}, "mean_difference": -0.22, "mean_absolute_difference_as_percent_of_the_mean_size": 10.0, "mean_absolute_difference_in_changes_between_members_as_percent_of_their_mean_size": null}, "HSE06 against r²SCAN+rVV10": {"on_each_member's_sign": {"agree": 3, "disagree": 0}, "on_each_pair's_order": {"agree": 0, "disagree": 0, "too_close_to_tell": 3}, "mean_difference": 1.54, "mean_absolute_difference_as_percent_of_the_mean_size": 70.0, "mean_absolute_difference_in_changes_between_members_as_percent_of_their_mean_size": null}}}, {"quantity": "the barrier to uniform reversal across the cation planes, in meV per formula unit", "methods_and_checks": ["DFT, from structures that the learned potential PET-MAD proposed. Each semilocal functional has its own relaxations, and any other method is a single point on those of r²SCAN+rVV10. A film is a bulk cell, strained from its own composition's stress-free polar phase. A barrier is its top over the starting state, so it leaves out the larger climb from any lower structure on the way. Barriers have no measured values. The nearest checks against measurements follow, for r²SCAN+rVV10. The steepest slope of a uniform reversal's energy against its polarisation, on the route where it's least, against the coercive fields along c of (111) HfO2 films with Ce, Y or Zr: 7.7 times as large on 5 values (mark 50%). This missed our marks. Films switch by nuclei and moving walls."], "members": [{"member": "Hf0.5Zr0.5O2", "r²SCAN+rVV10": 151.4, "r²SCAN": 171.2, "PBEsol": 154.2, "LDA": 142.7, "HSE06": 192.5}, {"member": "HfO2", "r²SCAN+rVV10": 166.5, "r²SCAN": 186.6, "PBEsol": 167.8, "LDA": 156.8, "HSE06": 204.8}, {"member": "ZrO2", "r²SCAN+rVV10": 137.1, "r²SCAN": 156.9, "PBEsol": 140.8, "LDA": 128.8, "HSE06": 181.2}], "agreement": {"margin": 2.0, "all methods": {"on_each_member's_sign": {"agree": 3, "disagree": 0}, "on_each_pair's_order": {"agree": 3, "disagree": 0}}, "r²SCAN against r²SCAN+rVV10": {"on_each_member's_sign": {"agree": 3, "disagree": 0}, "on_each_pair's_order": {"agree": 3, "disagree": 0}, "mean_difference": 19.9, "mean_absolute_difference_as_percent_of_the_mean_size": 13.1, "mean_absolute_difference_in_changes_between_members_as_percent_of_their_mean_size": 1.0}, "PBEsol against r²SCAN+rVV10": {"on_each_member's_sign": {"agree": 3, "disagree": 0}, "on_each_pair's_order": {"agree": 3, "disagree": 0}, "mean_difference": 2.6, "mean_absolute_difference_as_percent_of_the_mean_size": 1.7, "mean_absolute_difference_in_changes_between_members_as_percent_of_their_mean_size": 8.2}, "LDA against r²SCAN+rVV10": {"on_each_member's_sign": {"agree": 3, "disagree": 0}, "on_each_pair's_order": {"agree": 3, "disagree": 0}, "mean_difference": -8.9, "mean_absolute_difference_as_percent_of_the_mean_size": 5.9, "mean_absolute_difference_in_changes_between_members_as_percent_of_their_mean_size": 4.8}, "HSE06 against r²SCAN+rVV10": {"on_each_member's_sign": {"agree": 3, "disagree": 0}, "on_each_pair's_order": {"agree": 3, "disagree": 0}, "mean_difference": 41.2, "mean_absolute_difference_as_percent_of_the_mean_size": 27.1, "mean_absolute_difference_in_changes_between_members_as_percent_of_their_mean_size": 19.7}}}, {"quantity": "the barrier on the lowest free path found, in meV per formula unit", "methods_and_checks": ["DFT, from structures that the learned potential PET-MAD proposed. Each semilocal functional has its own relaxations, and any other method is a single point on those of r²SCAN+rVV10. A film is a bulk cell, strained from its own composition's stress-free polar phase. A barrier is its top over the starting state, so it leaves out the larger climb from any lower structure on the way. On a free path the rows of atoms needn't reverse in step, so its barrier depends on the cell's size. The main method is r²SCAN+rVV10. The other methods have only the saddle that is highest in the main one. Barriers have no measured values. The nearest checks against measurements follow, for r²SCAN+rVV10. The steepest slope of a uniform reversal's energy against its polarisation, on the route where it's least, against the coercive fields along c of (111) HfO2 films with Ce, Y or Zr: 7.7 times as large on 5 values (mark 50%). This missed our marks. Films switch by nuclei and moving walls."], "members": [{"member": "Hf0.5Zr0.5O2", "note": "Its own record lists a doubt. In PET-MAD the free path passes through a structure 51 meV per formula unit below both polar states. The barrier that is given counts from the start, and the climb out of that structure is larger. On the free path HSE06 has only a point at the r²SCAN+rVV10 top, and is much lower there. Its own top may lie elsewhere on that path and be higher.", "r²SCAN+rVV10": 13.0, "r²SCAN": 6.5, "PBEsol": 11.4, "LDA": 18.1, "HSE06": 4.0}, {"member": "HfO2", "note": "Its own record lists a doubt. In PET-MAD the free path passes through a structure 62 meV per formula unit below both polar states. The barrier that is given counts from the start, and the climb out of that structure is larger. On the free path HSE06 has only a point at the r²SCAN+rVV10 top, and is much lower there. Its own top may lie elsewhere on that path and be higher.", "r²SCAN+rVV10": 17.2, "r²SCAN": 10.4, "PBEsol": 14.7, "LDA": 22.5, "HSE06": 8.6}, {"member": "ZrO2", "note": "Its own record lists a doubt. In PET-MAD the free path passes through a structure 45 meV per formula unit below both polar states. The barrier that is given counts from the start, and the climb out of that structure is larger. On the free path HSE06 has only a point at the r²SCAN+rVV10 top, and is much lower there. Its own top may lie elsewhere on that path and be higher.", "r²SCAN+rVV10": 13.9, "r²SCAN": 8.6, "PBEsol": 12.2, "LDA": 18.6, "HSE06": 3.6}], "agreement": {"margin": 2.0, "all methods": {"on_each_member's_sign": {"agree": 3, "disagree": 0}, "on_each_pair's_order": {"agree": 1, "disagree": 0, "too_close_to_tell": 2}}, "r²SCAN against r²SCAN+rVV10": {"on_each_member's_sign": {"agree": 3, "disagree": 0}, "on_each_pair's_order": {"agree": 1, "disagree": 0, "too_close_to_tell": 2}, "mean_difference": -6.2, "mean_absolute_difference_as_percent_of_the_mean_size": 42.2, "mean_absolute_difference_in_changes_between_members_as_percent_of_their_mean_size": 35.7}, "PBEsol against r²SCAN+rVV10": {"on_each_member's_sign": {"agree": 3, "disagree": 0}, "on_each_pair's_order": {"agree": 2, "disagree": 0, "too_close_to_tell": 1}, "mean_difference": -1.93, "mean_absolute_difference_as_percent_of_the_mean_size": 13.2, "mean_absolute_difference_in_changes_between_members_as_percent_of_their_mean_size": 21.4}, "LDA against r²SCAN+rVV10": {"on_each_member's_sign": {"agree": 3, "disagree": 0}, "on_each_pair's_order": {"agree": 2, "disagree": 0, "too_close_to_tell": 1}, "mean_difference": 5.03, "mean_absolute_difference_as_percent_of_the_mean_size": 34.2, "mean_absolute_difference_in_changes_between_members_as_percent_of_their_mean_size": 14.3}, "HSE06 against r²SCAN+rVV10": {"on_each_member's_sign": {"agree": 3, "disagree": 0}, "on_each_pair's_order": {"agree": 2, "disagree": 0, "too_close_to_tell": 1}, "mean_difference": -9.3, "mean_absolute_difference_as_percent_of_the_mean_size": 63.3, "mean_absolute_difference_in_changes_between_members_as_percent_of_their_mean_size": 40.5}}}, {"quantity": "the polarisation that reverses by the tetragonal structure, in μC/cm²", "methods_and_checks": ["DFT, from structures that the learned potential PET-MAD proposed. Each semilocal functional has its own relaxations, and any other method is a single point on those of r²SCAN+rVV10. A film is a bulk cell, strained from its own composition's stress-free polar phase. The nearest checks against measurements follow, for r²SCAN+rVV10. The polarisation by the tetragonal route, against spontaneous ones inferred from Y-doped HfO2 films: 12% off on 3 values (mark 20%). This met our marks. That polarisation, against √3 times the remanent one of (111) HfO2 films with Ce, Y or Zr: 2.1 times as large on 5 values (mark 20%); the changes are 46% off; 2 of 2 go the right way. This missed our marks. A remanent value counts only the part of a film that is polar and switches."], "members": [{"member": "Hf0.5Zr0.5O2", "r²SCAN+rVV10": 41.3, "r²SCAN": 38.1, "PBEsol": 41.7, "LDA": 45.0}, {"member": "HfO2", "r²SCAN+rVV10": 42.0, "r²SCAN": 38.8, "PBEsol": 42.2, "LDA": 45.6}, {"member": "ZrO2", "r²SCAN+rVV10": 40.3, "r²SCAN": 37.3, "PBEsol": 41.1, "LDA": 44.5}], "agreement": {"margin": 0.3, "all methods": {"on_each_member's_sign": {"agree": 3, "disagree": 0}, "on_each_pair's_order": {"agree": 3, "disagree": 0}}, "r²SCAN against r²SCAN+rVV10": {"on_each_member's_sign": {"agree": 3, "disagree": 0}, "on_each_pair's_order": {"agree": 3, "disagree": 0}, "mean_difference": -3.13, "mean_absolute_difference_as_percent_of_the_mean_size": 7.6, "mean_absolute_difference_in_changes_between_members_as_percent_of_their_mean_size": 11.8}, "PBEsol against r²SCAN+rVV10": {"on_each_member's_sign": {"agree": 3, "disagree": 0}, "on_each_pair's_order": {"agree": 3, "disagree": 0}, "mean_difference": 0.467, "mean_absolute_difference_as_percent_of_the_mean_size": 1.1, "mean_absolute_difference_in_changes_between_members_as_percent_of_their_mean_size": 35.3}, "LDA against r²SCAN+rVV10": {"on_each_member's_sign": {"agree": 3, "disagree": 0}, "on_each_pair's_order": {"agree": 3, "disagree": 0}, "mean_difference": 3.83, "mean_absolute_difference_as_percent_of_the_mean_size": 9.3, "mean_absolute_difference_in_changes_between_members_as_percent_of_their_mean_size": 35.3}}}, {"quantity": "the polarisation that reverses across the cation planes, in μC/cm²", "methods_and_checks": ["DFT, from structures that the learned potential PET-MAD proposed. Each semilocal functional has its own relaxations, and any other method is a single point on those of r²SCAN+rVV10. A film is a bulk cell, strained from its own composition's stress-free polar phase. The nearest checks against measurements follow, for r²SCAN+rVV10. The polarisation by the tetragonal route, against spontaneous ones inferred from Y-doped HfO2 films: 12% off on 3 values (mark 20%). This met our marks. That polarisation, against √3 times the remanent one of (111) HfO2 films with Ce, Y or Zr: 2.1 times as large on 5 values (mark 20%); the changes are 46% off; 2 of 2 go the right way. This missed our marks. A remanent value counts only the part of a film that is polar and switches."], "members": [{"member": "Hf0.5Zr0.5O2", "r²SCAN+rVV10": 73.5, "r²SCAN": 76.0, "PBEsol": 73.3, "LDA": 71.9}, {"member": "HfO2", "r²SCAN+rVV10": 73.5, "r²SCAN": 76.0, "PBEsol": 73.4, "LDA": 72.0}, {"member": "ZrO2", "r²SCAN+rVV10": 73.5, "r²SCAN": 76.0, "PBEsol": 73.3, "LDA": 71.7}], "agreement": {"margin": 0.3, "all methods": {"on_each_member's_sign": {"agree": 3, "disagree": 0}, "on_each_pair's_order": {"agree": 0, "disagree": 0, "too_close_to_tell": 3}}, "r²SCAN against r²SCAN+rVV10": {"on_each_member's_sign": {"agree": 3, "disagree": 0}, "on_each_pair's_order": {"agree": 0, "disagree": 0, "too_close_to_tell": 3}, "mean_difference": 2.5, "mean_absolute_difference_as_percent_of_the_mean_size": 3.4, "mean_absolute_difference_in_changes_between_members_as_percent_of_their_mean_size": null}, "PBEsol against r²SCAN+rVV10": {"on_each_member's_sign": {"agree": 3, "disagree": 0}, "on_each_pair's_order": {"agree": 0, "disagree": 0, "too_close_to_tell": 3}, "mean_difference": -0.167, "mean_absolute_difference_as_percent_of_the_mean_size": 0.2, "mean_absolute_difference_in_changes_between_members_as_percent_of_their_mean_size": null}, "LDA against r²SCAN+rVV10": {"on_each_member's_sign": {"agree": 3, "disagree": 0}, "on_each_pair's_order": {"agree": 0, "disagree": 0, "too_close_to_tell": 3}, "mean_difference": -1.63, "mean_absolute_difference_as_percent_of_the_mean_size": 2.2, "mean_absolute_difference_in_changes_between_members_as_percent_of_their_mean_size": null}}}]}